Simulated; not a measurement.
{"formula": "K3GdAs2S8", "space_group": "C2/c", "property": "surface energy and band edges", "of": {"face": "(1 1 0)", "termination": "K, with As at 0.85 Å beneath it as cut"}, "method": {"name": "r²SCAN+rVV10 on a slab, with HSE06 for the band edges that are marked so", "program": "dft", "known_error": "Magnets with a gap are untested, and on ten faces of other crystals ionisation energies were on average 0.8 eV too low in r²SCAN and 0.4 eV off in HSE06, and up to 1.7 and 1.1 too low."}, "notes": ["The slab was started in the crystal's magnetic order, and no other was tried at the face.", "The band edges are the crystal's own, and leave out the face's states in the gap.", "The moments are sizes, for each element's outermost atoms, however deep those lie. Each is within a sphere whose radius is about 0.4 of its atom's shortest bond, so a change in that bond at the face changes the value by that alone.", "The cut isn't flat, but goes round some atoms.", "The cut breaks 11.0 K–S (3.18 to 3.44 Å), 2.2 As–S (2.18 Å) and 2.2 Gd–S (3.09 Å) bonds per nm², for the two new faces together.", "The slab's atoms weren't shaken in DFT, so any distortion that orders the orbitals at the face may have been missed. In our tests with a U on six faces whose ions have a choice of orbitals, shaking lowered two surface energies, by 12 and 23%.", "The slab is bare and stoichiometric. A learned potential (PET-OMat, with Tb for Gd) chose its cut and starting positions, from which r²SCAN+rVV10 relaxed it, with its middle held. A reconstruction may have been missed.", "The remaining notes are on the crystal's structure and ground state.", "The gap in r²SCAN+rVV10 is typically 20 to 30% too narrow, by our tests.", "r²SCAN+rVV10 can choose the wrong magnetic order, or give one to a crystal that really has none."], "caution": "Some of these results are doubtful; see the notes after them.", "structure": {"cell": {"a": 10.343, "b": 18.551, "c": 8.746, "beta": 116.52}, "sites": [["K", "4a", 0, 0, 0], ["K", "4e", 0, 0.236, 0.25], ["K", "4e", 0, 0.4951, 0.25], ["Gd", "4e", 0, 0.7436, 0.25], ["As", "8f", 0.2192, 0.3781, 0.1034], ["S", "8f", 0.0122, 0.3568, 0.5186], ["S", "8f", 0.182, 0.1759, 0.65], ["S", "8f", 0.2001, 0.172, 0.0626], ["S", "8f", 0.246, 0.0085, 0.8726]], "relaxed_in": "r²SCAN+rVV10", "starting_structure": "a measured one from the Crystallography Open Database", "slab": {"atoms": 84, "thickness_A": 24.8, "surface_cell": {"a": 8.75, "b": 10.62, "gamma": 77.4}}}, "values": {"surface_energy_J_per_m2": 0.43, "ionisation_energy_eV": 5.76, "electron_affinity_eV": 3.77, "ionisation_energy_hse06_eV": 6.17, "electron_affinity_hse06_eV": 3.43, "gap_at_face_eV": 1.47, "filled_surface_states_above_valence_top_eV": 0.52, "tensile_surface_stress_averaged_over_directions_N_per_m": 0.2, "outer_atoms_move_out_from_slab_middle_A": {"K": -0.49}, "moment_within_spheres_of_topmost_atoms_μB": {"Gd": 6.96}, "their_moment_within_spheres_in_the_crystal_μB": {"Gd": 6.99}}, "ground_state": {"method": "r²SCAN+rVV10", "program": "dft", "energy_above_hull_meV_per_atom": 0, "magnetic_order": "ferromagnetic", "kind_of_order_is_decided_in_this_method": false}, "notes_on_the_results": {"notes": ["Relaxing forms new S–S bonds of 2.09 Å.", "It moves S atoms by up to 2.3 Å, so the values are of a face that has rearranged, and may no longer end as it was cut.", "The remaining notes are on the crystal's structure and ground state.", "The magnetic order is undecided, since the lowest states are too close to rank with confidence."]}, "run_times": {"this_property": ["The learned potential PET-OMat, first guess at the structure, which DFT may not use (28 atoms): 10 s on 4 vCPUs (AMD EPYC).", "The learned potential PET-OMat, screening and relaxations of candidate slabs, 6 runs: from 78 s (at most 96 atoms, 1 face) to 6.0 min (at most 96 atoms, 13 faces) on 16 vCPUs, summing to 16 min.", "r²SCAN+rVV10 relaxation in a fixed cell, 4 runs (4 k-points, spin-polarised, cell with vacuum): from 9.8 min (56 atoms, 7 steps) to 2.4 h (84 atoms, 28 steps) on 16 vCPUs, summing to 3.5 h.", "r²SCAN+rVV10 single point, 15 runs (spin-polarised): from 48 s (28 atoms, 16 k-points) to 34 min (28 atoms, 330 k-points) on 16 vCPUs, summing to 2.5 h.", "r²SCAN+rVV10 single point, 5 runs (84 atoms, spin-polarised, cell with vacuum): from 31 min (36 k-points) to 68 min (4 k-points) on 32 vCPUs, summing to 3.8 h.", "r²SCAN+rVV10 single point with band energies, 3 runs (spin-polarised): from 65 s (28 atoms, 12 k-points, bands at 1 k-point) to 21 min (84 atoms, 6 k-points, bands at 17 k-points, cell with vacuum) on 16 vCPUs (AMD EPYC), summing to 38 min.", "HSE06 single point, 3 runs (spin-polarised): from 4.7 min (28 atoms, 12 k-points) to 70 min (56 atoms, 4 k-points, cell with vacuum) on 32 vCPUs, summing to 2.0 h.", "Together these used 298 vCPU-hours.", "These runs were for 6 cuts of its faces together."]}}